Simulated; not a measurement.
{"formula": "Zn4B6O13", "space_group": "I-43m", "property": "point defect", "of": {"defect": "F on O's site", "site": ["O", "24g", 0.14, 0.14, 0.4151]}, "method": {"name": "HSE06 supercell at one k-point, with the atoms held where r²SCAN left them after a search in PBEsol, and corrected for its size", "program": "VASP 6.6.1, with our DFT code for the band gap and the permittivities, and pydefect 0.10.1 for the correction"}, "notes": ["Only the nearest neighbours are listed, so longer bonds may be left out.", "The remaining notes are on the crystal's structure and ground state.", "The gap in r²SCAN is typically 20 to 30% too narrow, by our tests."], "caution": "Some of these results are doubtful; see the notes after them.", "values": {"host_band_gap_eV": 5.48, "stable_charges": null, "transition_levels": [{"charges": "+1/-1", "above_valence_band_eV": null, "below_conduction_band_eV": null}]}, "structure": {"cell": {"a": 7.462}, "sites": [["Zn", "8c", 0.1527, 0.1527, 0.1527], ["B", "12d", 0.25, 0.5, 0], ["O", "2a", 0, 0, 0], ["O", "24g", 0.14, 0.14, 0.4151]], "relaxed_in": "r²SCAN", "starting_structure": "a measured one from the Crystallography Open Database"}, "ground_state": {"method": "r²SCAN", "program": "our DFT code", "energy_above_hull_meV_per_atom": 0, "magnetic_order": "none"}, "notes_on_the_results": {"notes": ["Charges from +1 to −1 were calculated, in a supercell of 92 atoms whose images lie 10.6 Å apart. There, at one mean-value k-point, away from Γ, VASP relaxed eleven defect structures with PBEsol, and then, with r²SCAN, the best at each charge that the defect held. A relaxation stops, often at its first step in the second functional, once it is predicted to gain under 4 meV more in the first or 8 meV in the second, and that gain is counted. One that runs out of steps may have up to 50 meV left. The size correction (after Kumagai and Oba) uses a static permittivity of 7.3. Of two sites it is on the one that is lowest at a charge of +1, by 0.43 eV in PBEsol. Its other charges were started only there, and on another site its levels may differ.", "VASP then ran HSE06 on three of the defect's structures and on the perfect cell, with the atoms held. Those are the states that were stable in r²SCAN or might become so, and the hybrid hasn't tested any other charge. The valence-band top is the perfect cell's highest level, moved by r²SCAN's step from its k-point to the true top, and the gap of 5.5 eV is HSE06's by our DFT code.", "As the Fermi level rises through the gap, the defect's charge seems to go from +1 to −1. (+1/−1) isn't settled: at a charge of 0, the study in r²SCAN, with self-interaction taken out, traps its electron, and the hybrid binds it less than that study does, and by under 0.6 eV if at all, on a structure from that study. Whatever that state's energy, the charges +1 and −1 cross 5.14 eV above the valence-band top and 0.33 eV below the conduction-band bottom, so the donor level is at least that deep. The charge of −1 may not be stable at all, since the state at a charge of 0 may lie lower.", "Counting from the valence-band top, the study from r²SCAN's energies, in the same gap, has (+1/0) at 4.73 eV; (0/−1) unsettled at 5.25 eV. That study's energy at a charge of 0 isn't plain r²SCAN's, whose self-interaction tends to spread a carrier. The trapped electron's energy is taken from its orbital, as calculated in the same structure without that carrier. Not all of that study's levels are settled.", "At a charge of +1, it has 2 B at 1.67 to 1.69 Å and 1 Zn at 2.17 Å, where O had 2 B at 1.47 Å and 1 Zn at 1.96 Å. At a charge of −1, it has 2 B at 1.62 Å, where O had 2 B at 1.47 Å and 1 Zn at 1.96 Å (of which 1 Zn is now 2.46 Å away), and one O atom has moved 1.4 Å away from the defect's site.", "With self-interaction taken out, the study in r²SCAN traps an electron 0.74 eV from the conduction-band bottom, at a charge of 0. Methods can differ by half an eV or more on such a carrier, even on one structure.", "At a charge of −1 the extra electrons spread widely from each of the search's usual starting structures that settled in PBEsol, whose conduction band lies too low. So three distorted starting structures were relaxed again at a k-point where that band lies 0.29 eV higher. The lowest structure that kept those electrons localised was relaxed in r²SCAN at the usual k-point, and kept them there too.", "These further numbers aren't settled. A state at a charge of 0 isn't counted, since a carrier is bound less than in r²SCAN with its self-interaction taken out. If it is counted, then by HSE06's own states, at +1, 0 and −1, the metastable (+1/0) lies 0.10 eV below the conduction-band bottom.", "HSE06 often makes so wide a gap too narrow, by a few tenths of an eV or, in the widest, by over 2 eV, so levels may lie further from one edge or both than is given, and one just inside the true gap may be missed."], "on_the_method": {"known_error": "Twenty donors' levels were 0.13 eV from measured ones on average, but the eight deeper than 0.1 eV were 0.3 off and the worst 1.2."}}, "run_times": {"this_property": ["Our DFT code, r²SCAN single point (23 atoms, 4×4×4 k-mesh): 10 s on 4 vCPUs (AMD EPYC).", "Our DFT code, HSE06 single point with band energies (23 atoms, 3×3×3 k-mesh, bands at 1 k-point): 18 s on 16 vCPUs (AMD EPYC).", "Our DFT code, r²SCAN single point with band energies (23 atoms, 5×5×5 k-mesh, bands at 4 k-points): 12 s on 4 vCPUs (AMD EPYC).", "Our DFT code, r²SCAN DFPT Γ-point phonons, permittivity and Born charges with their ground state (23 atoms, 4×4×4 k-mesh, further k-points of its own for the field's response): 81 s on 4 vCPUs (AMD EPYC 9R45).", "pydefect, finite-size charge corrections, 16 runs: 2 to 3 s each on 4 vCPUs, summing to 38 s.", "Its runs, timed or not, include those on the perfect crystal, and the semilocal search for the defect's structures."]}}